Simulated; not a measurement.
{"material": "amorphous SiO₂/largely crystalline HfO₂ with an oxide layer of 75% Pm and 25% Mg", "family": "dipole layers between amorphous silica and largely crystalline hafnia", "design": {"dopant": "Pm", "codopant": "Mg", "share": 25}, "added_cations_1e14_per_cm2": {"Mg": 1.81, "Pm": 5.44}, "method": "Learned potentials made this structure. NEP89 quenched the two films, and PET-MAD relaxed them, and then, with every mass set to 25 u, melted the middle of the stack at 5000 K, held it at 3200 K for 4.5 ps, cooled it to 1400 K in 9 ps and then to 100 K, and relaxed it. r²SCAN in our DFT code at 500 eV (PAW, Γ point, dipole correction) then relaxed it for up to 12 steps, towards 0.12 eV/Å. Atoms tagged 0 stayed where the potentials put them, and those tagged 2 moved as one body. The undoped stacks' and crystalline oxides' values were calculated beforehand in our DFT code, with the same PAW files. A threshold shift is the vacuum step of a blank, which is the same stack with a layer of HfO₂, less this stack's. The learned potential is poor for open 4f shells, so it melted La in place of Pm, and only the DFT relaxation tells the two apart. There Pm is trivalent, with its 4f electrons held in the core, so their levels are left out of the gap.", "check_against_measurements": "This method missed its check: for six elements, differences between mean shifts were 0.32 V off, where 0.25 was allowed and predicting no change gives 0.44. That supports a large change's direction, and not its size. The other quantities are unchecked. No measured shift was compared for Pm.", "limits": "There is no silicon channel, gate metal or fixed charge, and the layer was put at the interface by hand. The potentials have no explicit long-range electrostatics. PET-MAD's energies favour large dipoles more than r²SCAN's do, so it probably exaggerates differences between layers. The slab's free faces can set its gap. The melt's height is fixed by an assumed volume for each oxide, which the added thickness mostly repeats.", "note": "This is one small glass. Its step scatters from glass to glass by 0.6 to 1.2 V, depending on the layer, so only the mean of many is a prediction. A state's shares are as our DFT code divides it among the atoms, and another division would give other shares.", "caution": "Some of these results are doubtful; see the notes after them.", "zero_of_the_shifts": "The blank only adds HfO₂ to HfO₂, which should shift nothing, yet its vacuum step lies 0.26 ± 0.05 V from that of the stack with no layer, for an unknown cause. So the zero of these shifts is unsure by about that much, and those from the blank were mostly more negative than the measured ones.", "threshold_shift_of_all_cells_V": {"mean": -0.619, "standard_error": 0.078, "cells": 128, "mean_from_the_stack_with_no_layer": -0.355}, "r2SCAN": {"vacuum_step_hafnia_less_silica_eV": -1.317, "slab_gap_eV": 4.103, "highest_filled_state_shares": {"O": 0.94, "Si": 0.02, "Hf": 0.03, "Pm": 0.01, "Mg": 0.0}, "lowest_empty_state_shares": {"O": 0.39, "Si": 0.0, "Hf": 0.6, "Pm": 0.0, "Mg": 0.0}, "threshold_shift_V": 0.349, "largest_force_left_eV_per_angstrom": 1.05, "dopants": {"Mg": {"effective_coordination_number": 4.33, "oxygen_bond_angstrom": 2.0, "share_of_its_oxygens_on_Si": 0.12, "share_of_its_oxygens_on_Hf": 0.88}, "Pm": {"effective_coordination_number": 5.36, "oxygen_bond_angstrom": 2.377, "share_of_its_oxygens_on_Si": 0.64, "share_of_its_oxygens_on_Hf": 0.44}}, "Si_O_Si_bridges": 40, "oxygens_on_one_Si": 17, "O_O_bonds": 0}, "structure_from_the_learned_potentials": {"cell_angstrom": [10.5, 10.5, 29.0], "elements": "O O O Si O O Si O O Si Si Si O O Si Si O Si O Si O Si Si Si O O Si O Si O O O Si Si O O Si O O Si O O Si O O O O O O O O O O Si O Si Si O O Si O O O O O O O O Si O O O O Hf Hf O O O O O O O O Hf Hf O O Hf O O O Hf O O O O Hf Hf O O O O Hf O Hf O O O Hf O Hf Hf O O O O O Hf Hf Hf O O O Hf Hf O O Hf O Hf O O O Hf O Hf O O O O Hf O Hf O Pm O Pm O Pm O Pm O O Mg O Pm O O Pm O Mg O O", "tags": "0110111100111100010000100000110111010111101111010000110011100111100010102121122122212112121111111122221112222122121112211221221112222211211222111111111111111111111", "positions_angstrom": [[9.99, 1.163, 5.292], [7.375, 1.181, 10.911], [5.146, 0.306, 10.307], [6.334, 0.602, 7.082], [10.218, 8.014, 9.23], [4.623, 5.277, 12.416], [8.486, 2.377, 10.766], [8.368, 6.114, 9.881], [8.33, 4.993, 7.785], [7.31, 4.896, 9.049], [0.468, 1.894, 9.152], [3.654, 7.72, 9.243], [7.217, 9.146, 10.821], [1.476, 0.642, 9.168], [10.016, 8.405, 7.673], [2.273, 7.023, 6.902], [2.165, 5.665, 6.004], [4.144, 6.848, 12.296], [5.89, 4.426, 8.368], [10.462, 2.546, 6.081], [2.137, 4.033, 8.073], [7.879, 7.685, 5.859], [4.789, 4.438, 11.009], [8.198, 4.75, 6.168], [9.816, 9.944, 7.172], [5.176, 10.099, 6.53], [4.969, 8.501, 6.752], [7.59, 0.715, 6.064], [8.869, 0.559, 16.623], [6.169, 5.217, 10.487], [8.616, 7.689, 7.296], [4.962, 2.844, 11.272], [2.053, 5.61, 13.855], [1.848, 4.479, 9.595], [2.608, 6.528, 8.427], [7.972, 3.525, 9.796], [9.007, 10.452, 5.847], [0.456, 5.998, 14.084], [3.014, 0.971, 11.258], [6.701, 10.442, 10.046], [1.206, 9.842, 11.551], [3.49, 7.952, 6.308], [7.268, 5.493, 17.139], [3.302, 4.612, 10.306], [1.135, 3.072, 10.111], [2.843, 5.516, 15.284], [8.546, 9.016, 5.095], [0.646, 3.472, 15.708], [6.987, 0.029, 8.447], [0.841, 7.789, 6.951], [8.214, 6.169, 5.325], [1.482, 3.083, 5.72], [4.1, 7.166, 10.674], [4.624, 1.253, 11.546], [6.249, 7.796, 6.014], [5.566, 3.624, 6.969], [2.181, 10.306, 10.372], [5.227, 7.771, 12.974], [9.708, 1.511, 10.082], [2.477, 4.132, 6.489], [10.492, 2.224, 7.664], [4.795, 7.746, 17.815], [2.836, 9.075, 9.551], [9.82, 7.183, 11.655], [8.189, 4.278, 17.778], [5.664, 2.043, 7.282], [4.088, 3.887, 6.341], [4.992, 8.235, 8.341], [9.927, 6.667, 10.128], [6.736, 4.058, 5.921], [0.652, 5.572, 9.906], [9.41, 3.754, 5.738], [3.468, 0.396, 21.891], [3.704, 0.39, 19.639], [2.056, 5.653, 22.376], [7.431, 2.188, 20.218], [8.328, 8.291, 13.829], [8.676, 2.154, 23.856], [8.678, 9.15, 23.857], [0.036, 0.058, 19.301], [0.941, 0.403, 22.091], [6.192, 3.904, 22.091], [0.619, 9.154, 23.903], [9.983, 5.0, 15.512], [9.972, 0.402, 23.483], [2.587, 6.818, 12.872], [2.751, 8.739, 15.288], [2.057, 9.153, 22.376], [6.459, 9.034, 16.084], [8.677, 5.654, 23.858], [8.029, 5.85, 15.649], [0.967, 5.904, 18.677], [9.886, 2.45, 19.626], [7.754, 9.107, 19.974], [7.433, 5.637, 20.285], [4.568, 5.524, 19.555], [3.785, 7.395, 19.664], [0.971, 1.826, 18.532], [8.72, 7.397, 21.898], [3.427, 9.151, 23.849], [8.72, 0.398, 21.9], [0.618, 2.154, 23.904], [2.574, 3.252, 15.245], [2.336, 7.34, 18.161], [3.426, 3.952, 19.783], [6.193, 0.405, 22.09], [3.467, 3.9, 21.893], [0.939, 3.903, 22.088], [4.72, 7.403, 23.478], [2.191, 5.745, 20.301], [7.308, 9.154, 22.384], [2.055, 2.154, 22.376], [9.902, 5.405, 19.798], [5.866, 2.153, 23.904], [7.614, 7.023, 17.833], [10.17, 1.401, 17.014], [2.356, 0.37, 18.123], [4.72, 0.402, 23.476], [9.972, 3.902, 23.482], [6.116, 9.145, 18.225], [2.234, 2.016, 20.25], [0.942, 7.402, 22.09], [6.193, 7.404, 22.093], [8.528, 3.928, 19.814], [4.72, 3.903, 23.477], [5.867, 5.653, 23.905], [1.868, 3.895, 18.352], [8.672, 7.214, 19.78], [4.973, 9.176, 19.922], [7.307, 2.154, 22.383], [3.425, 2.151, 23.846], [3.427, 5.654, 23.848], [0.62, 5.652, 23.902], [9.972, 7.402, 23.482], [9.302, 9.5, 16.258], [8.055, 8.059, 15.752], [3.469, 7.399, 21.891], [2.454, 9.151, 20.237], [4.137, 2.439, 16.126], [8.717, 3.901, 21.9], [7.307, 5.654, 22.385], [5.866, 9.155, 23.904], [8.762, 0.578, 19.81], [0.097, 6.1, 16.854], [0.797, 1.786, 12.597], [8.93, 2.617, 12.303], [7.296, 7.169, 11.873], [5.023, 0.229, 17.837], [5.984, 2.482, 17.465], [4.601, 2.374, 19.33], [7.735, 0.457, 13.361], [7.886, 1.28, 15.54], [7.849, 0.408, 17.963], [3.359, 7.231, 16.423], [2.129, 4.062, 13.347], [0.398, 8.57, 13.292], [10.389, 7.727, 19.033], [9.955, 0.157, 13.429], [3.965, 10.491, 15.283], [5.842, 4.866, 16.947], [1.231, 9.127, 18.71], [5.166, 0.789, 12.992], [2.281, 1.505, 14.364]]}, "structure_after_r2SCAN": {"cell_angstrom": [10.5, 10.5, 29.0], "elements": "O O O Si O O Si O O Si Si Si O O Si Si O Si O Si O Si Si Si O O Si O Si O O O Si Si O O Si O O Si O O Si O O O O O O O O O O Si O Si Si O O Si O O O O O O O O Si O O O O Hf Hf O O O O O O O O Hf Hf O O Hf O O O Hf O O O O Hf Hf O O O O Hf O Hf O O O Hf O Hf Hf O O O O O Hf Hf Hf O O O Hf Hf O O Hf O Hf O O O Hf O Hf O O O O Hf O Hf O Pm O Pm O Pm O Pm O O Mg O Pm O O Pm O Mg O O", "tags": "0110111100111100010000100000110111010111101111010000110011100111100010102121122122212112121111111122221112222122121112211221221112222211211222111111111111111111111", "positions_angstrom": [[9.99, 1.163, 5.292], [7.291, 1.246, 11.001], [5.071, 0.43, 10.185], [6.334, 0.602, 7.082], [10.209, 7.996, 9.216], [4.618, 5.275, 12.425], [8.39, 2.468, 10.83], [8.29, 6.129, 9.812], [8.33, 4.993, 7.785], [7.31, 4.896, 9.049], [0.368, 1.857, 9.184], [3.637, 7.717, 9.231], [7.031, 9.232, 10.854], [1.244, 0.51, 9.201], [10.016, 8.405, 7.673], [2.273, 7.023, 6.902], [2.165, 5.665, 6.004], [4.05, 6.808, 12.238], [5.89, 4.426, 8.368], [10.462, 2.546, 6.081], [2.137, 4.033, 8.073], [7.879, 7.685, 5.859], [4.725, 4.399, 11.046], [8.198, 4.75, 6.168], [9.816, 9.944, 7.172], [5.176, 10.099, 6.53], [4.969, 8.501, 6.752], [7.59, 0.715, 6.064], [8.202, 0.3, 16.028], [6.143, 5.123, 10.52], [8.616, 7.689, 7.296], [4.828, 2.809, 11.343], [1.799, 5.36, 13.483], [1.803, 4.433, 9.604], [2.608, 6.528, 8.427], [7.918, 3.495, 9.738], [9.007, 10.452, 5.847], [0.185, 5.735, 13.392], [2.853, 0.933, 11.163], [6.629, 10.544, 10.033], [1.094, 9.754, 11.621], [3.49, 7.952, 6.308], [6.644, 4.987, 16.367], [3.253, 4.602, 10.317], [1.091, 3.023, 10.075], [2.269, 5.314, 15.08], [8.546, 9.016, 5.095], [-0.111, 3.126, 14.597], [6.987, 0.029, 8.447], [0.841, 7.789, 6.951], [8.214, 6.169, 5.325], [1.482, 3.083, 5.72], [4.169, 7.108, 10.607], [4.427, 1.228, 11.472], [6.249, 7.796, 6.014], [5.566, 3.624, 6.969], [2.011, 10.224, 10.403], [5.07, 7.825, 12.895], [9.6, 1.564, 10.159], [2.477, 4.132, 6.489], [10.492, 2.224, 7.664], [4.121, 7.477, 17.177], [2.779, 9.034, 9.603], [9.603, 7.207, 11.567], [7.487, 3.761, 17.097], [5.664, 2.043, 7.282], [4.088, 3.887, 6.341], [4.992, 8.235, 8.341], [9.873, 6.654, 10.099], [6.736, 4.058, 5.921], [0.594, 5.543, 9.902], [9.41, 3.754, 5.738], [2.7, 0.056, 21.138], [3.012, 0.117, 18.93], [1.287, 5.313, 21.623], [6.74, 1.872, 19.456], [8.001, 7.938, 13.537], [7.908, 1.814, 23.102], [7.91, 8.81, 23.104], [-0.629, -0.266, 18.519], [0.172, 0.063, 21.338], [5.423, 3.564, 21.338], [-0.15, 8.814, 23.15], [9.304, 4.635, 14.284], [9.204, 0.062, 22.73], [2.477, 6.619, 12.654], [1.989, 8.608, 14.689], [1.288, 8.813, 21.623], [6.088, 8.63, 15.612], [7.909, 5.314, 23.105], [7.35, 5.39, 14.899], [0.196, 5.668, 17.758], [9.264, 2.109, 19.0], [7.046, 8.752, 19.236], [6.746, 5.272, 19.554], [3.84, 5.27, 18.946], [3.046, 7.125, 18.96], [0.309, 1.482, 17.797], [7.951, 7.057, 21.145], [2.658, 8.811, 23.096], [7.952, 0.058, 21.147], [-0.151, 1.814, 23.151], [2.059, 3.106, 15.142], [1.608, 7.074, 17.437], [2.739, 3.673, 19.016], [5.424, 0.065, 21.337], [2.698, 3.56, 21.14], [0.17, 3.563, 21.335], [3.951, 7.063, 22.724], [1.359, 5.285, 19.463], [6.54, 8.814, 21.63], [1.286, 1.814, 21.622], [9.222, 5.121, 19.009], [5.097, 1.813, 23.151], [7.001, 6.47, 17.158], [9.425, 1.27, 16.353], [1.714, 0.072, 17.393], [3.951, 0.062, 22.723], [9.204, 3.562, 22.729], [5.45, 8.874, 17.605], [1.514, 1.76, 19.498], [0.173, 7.062, 21.337], [5.424, 7.064, 21.339], [7.908, 3.592, 19.086], [3.951, 3.563, 22.724], [5.098, 5.312, 23.152], [1.384, 3.472, 17.253], [7.963, 6.834, 19.042], [4.234, 8.912, 19.27], [6.538, 1.814, 21.629], [2.656, 1.811, 23.093], [2.658, 5.314, 23.094], [-0.149, 5.312, 23.149], [9.203, 7.062, 22.729], [8.787, 9.266, 15.788], [7.684, 7.621, 15.433], [2.7, 7.059, 21.138], [1.68, 8.812, 19.495], [3.702, 2.181, 15.653], [7.948, 3.561, 21.147], [6.539, 5.314, 21.631], [5.098, 8.815, 23.151], [8.139, 0.294, 19.125], [-0.744, 5.521, 15.962], [0.384, 1.606, 12.644], [8.888, 3.02, 12.257], [7.086, 7.09, 11.581], [4.371, -0.068, 17.126], [5.491, 2.118, 16.97], [3.934, 2.041, 18.706], [7.231, -0.246, 13.072], [7.128, 0.947, 15.006], [7.164, 0.144, 17.351], [2.697, 7.138, 15.812], [2.068, 3.802, 13.089], [0.161, 8.524, 13.266], [9.594, 7.414, 18.053], [9.452, -0.018, 13.21], [3.409, 10.386, 14.824], [5.186, 4.395, 16.34], [0.524, 8.81, 17.899], [4.874, 0.588, 12.884], [1.777, 1.268, 14.283]]}, "notes_on_the_results": {"known_limit": "Where our DFT code holds a lanthanide's 4f shell in the core, it uses pslibrary's PAW files with an added f projector. That projector was set by agreement with VASP, so a repeat in VASP isn't wholly independent. "}, "run_times": ["melt and quench of 2 cells with the learned potential PET-MAD, 64 runs (163 atoms): 2,687 to 6,973 s each on 4 vCPUs (AMD EPYC, Intel Xeon).", "r²SCAN relaxation in our DFT code, 128 runs (163 atoms): 160 to 1,145 s each on 16 vCPUs (AMD EPYC, Intel Xeon).", "HSE06 single point in our DFT code, 4 runs (163 atoms): 549 to 961 s each on 16 vCPUs (AMD EPYC, Intel Xeon)."]}